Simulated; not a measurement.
{"material": "amorphous SiO₂/largely crystalline HfO₂ with an oxide layer of 50% Po and 50% Zr", "family": "dipole layers between amorphous silica and largely crystalline hafnia", "design": {"dopant": "Zr", "codopant": "Po", "share": 50}, "added_cations_1e14_per_cm2": {"Po": 3.63, "Zr": 3.63}, "method": "Learned potentials made this structure. NEP89 quenched the two films, and PET-MAD relaxed them, and then, with every mass set to 25 u, melted the middle of the stack at 5000 K, held it at 3200 K for 4.5 ps, cooled it to 1400 K in 9 ps and then to 100 K, and relaxed it. r²SCAN at 500 eV (PAW, Γ point, dipole correction) then relaxed it for up to 12 steps, towards 0.12 eV/Å. Atoms tagged 0 stayed where the potentials put them, and those tagged 2 moved as one body. The undoped stacks' and crystalline oxides' values were calculated beforehand in the DFT code, with the same PAW files. A threshold shift is the vacuum step of a blank, which is the same stack with a layer of HfO₂, less this stack's.", "check_against_measurements": "This method missed its check: for six elements, differences between mean shifts were 0.32 V off, where 0.25 was allowed and predicting no change gives 0.44. That supports a large change's direction, and not its size. The other quantities are unchecked. No measured shift was compared for Po. No measured shift was compared for Zr.", "limits": "There is no silicon channel, gate metal or fixed charge, and the layer was put at the interface by hand. The potentials have no explicit long-range electrostatics. PET-MAD's energies favour large dipoles more than r²SCAN's do, so it probably exaggerates differences between layers. The slab's free faces can set its gap. The melt's height is fixed by an assumed volume for each oxide, which the added thickness mostly repeats.", "note": "This is one small glass. Its step scatters from glass to glass by 0.6 to 1.2 V, depending on the layer, so only the mean of many is a prediction. A state's shares are as the DFT code divides it among the atoms, and another division would give other shares.", "zero_of_the_shifts": "The blank only adds HfO₂ to HfO₂, which should shift nothing, yet its vacuum step lies 0.26 ± 0.05 V from that of the stack with no layer, for an unknown cause. So the zero of these shifts is unsure by about that much, and those from the blank were mostly more negative than the measured ones.", "threshold_shift_of_all_cells_V": {"mean": -0.656, "standard_error": 0.065, "cells": 125, "mean_from_the_stack_with_no_layer": -0.385}, "r2SCAN": {"vacuum_step_hafnia_less_silica_eV": -0.568, "slab_gap_eV": 3.685, "highest_filled_state_shares": {"O": 0.95, "Si": 0.0, "Hf": 0.04, "Zr": 0.0, "Po": 0.01}, "lowest_empty_state_shares": {"O": 0.46, "Si": 0.02, "Hf": 0.03, "Zr": 0.08, "Po": 0.41}, "threshold_shift_V": -0.534, "largest_force_left_eV_per_angstrom": 0.412, "dopants": {"Po": {"effective_coordination_number": 3.95, "oxygen_bond_angstrom": 2.084, "share_of_its_oxygens_on_Si": 0.33, "share_of_its_oxygens_on_Hf": 0.33}, "Zr": {"effective_coordination_number": 5.7, "oxygen_bond_angstrom": 2.1, "share_of_its_oxygens_on_Si": 0.15, "share_of_its_oxygens_on_Hf": 0.65}}, "Si_O_Si_bridges": 44, "oxygens_on_one_Si": 8, "O_O_bonds": 0}, "structure_from_the_learned_potentials": {"cell_angstrom": [10.5, 10.5, 29.0], "elements": "O Si O Si O O Si Si O Si O Si O O O O Si O O O O Si Si O O O Si O O O O O Si O O O O Si O O O O Si O O Si Si Si O O O Si O O Si O O O O O O Si Si O O O O O Si Si Si Si O O O O O Hf O Hf O Hf O O O O Hf O O O Hf O O O Hf Hf O O O O O Hf O O O Hf O O O O O Hf Hf Hf Hf Hf Hf O O Hf O O O O Hf Hf O Hf O O Hf O Hf O O O O Hf Hf Hf O O O O O Zr Zr O O O O Po O O O O O Zr O O Po O O Zr O Po Po O", "tags": "110001111000001110101000011001101010100010010100000011001001111111111100121211121111221212211211111221221222122112122122212212122222111122121211111111111111111111111111", "positions_angstrom": [[3.004, 2.684, 14.848], [6.759, 1.078, 10.444], [5.775, 4.204, 5.319], [0.482, 7.724, 5.962], [7.397, 4.171, 7.329], [2.551, 4.169, 9.851], [4.346, 10.13, 11.72], [5.51, 9.47, 14.525], [5.388, 0.857, 11.304], [7.151, 4.893, 5.882], [1.87, 5.605, 8.198], [2.647, 4.184, 8.208], [4.549, 8.046, 6.22], [10.038, 4.964, 7.194], [6.797, 2.327, 9.392], [6.774, 5.031, 10.131], [6.35, 6.53, 9.59], [0.224, 9.252, 5.418], [7.548, 7.645, 9.486], [6.677, 8.81, 7.333], [7.402, 3.172, 18.258], [1.114, 0.074, 5.871], [10.056, 5.0, 5.563], [2.691, 8.866, 8.124], [0.391, 0.531, 7.239], [1.345, 5.127, 11.881], [1.705, 5.565, 10.327], [0.072, 7.45, 7.538], [1.223, 1.496, 5.09], [0.119, 5.785, 9.801], [0.181, 0.686, 11.899], [8.544, 4.627, 5.058], [2.69, 8.562, 9.753], [0.797, 4.043, 5.082], [2.864, 0.22, 12.13], [3.434, 2.932, 5.374], [6.91, 10.199, 9.62], [5.918, 7.465, 6.851], [4.088, 4.281, 7.473], [10.306, 6.548, 5.08], [5.609, 8.037, 15.355], [8.363, 1.619, 7.424], [0.286, 5.98, 8.218], [10.023, 3.136, 11.475], [2.669, 10.062, 5.924], [8.074, 5.385, 13.672], [9.507, 0.617, 8.046], [7.537, 9.067, 8.679], [5.611, 6.534, 8.144], [2.092, 7.518, 5.91], [8.942, 9.605, 8.151], [4.738, 3.371, 6.276], [8.078, 1.294, 11.422], [9.854, 1.294, 9.485], [7.131, 2.637, 7.814], [1.788, 3.089, 7.336], [9.385, 5.349, 12.715], [5.706, 2.26, 7.047], [6.842, 6.506, 5.914], [7.317, 0.205, 18.306], [4.055, 9.177, 10.413], [9.664, 1.614, 11.053], [5.838, 5.271, 11.505], [5.329, 6.723, 10.87], [4.7, 4.211, 11.923], [2.492, 6.995, 10.243], [3.709, 5.612, 18.19], [1.443, 9.403, 10.375], [1.365, 10.06, 11.878], [0.051, 4.27, 12.522], [1.808, 2.898, 5.698], [3.081, 8.616, 6.558], [2.097, 0.352, 20.292], [2.093, 9.065, 23.938], [1.617, 4.574, 16.461], [5.594, 9.063, 23.934], [2.187, 8.093, 19.715], [0.495, 7.08, 19.866], [6.875, 10.309, 14.575], [3.844, 2.666, 23.5], [7.183, 8.14, 18.177], [3.79, 1.59, 19.796], [2.044, 1.143, 16.617], [2.202, 5.544, 20.295], [3.846, 4.135, 22.109], [7.346, 4.134, 22.118], [5.666, 4.309, 18.493], [2.102, 6.622, 23.882], [0.272, 8.066, 17.927], [0.343, 4.138, 22.121], [7.343, 2.661, 23.504], [0.194, 7.01, 14.702], [5.558, 0.271, 20.296], [9.093, 6.621, 23.889], [3.845, 6.97, 19.767], [0.371, 1.481, 19.751], [4.012, 0.235, 18.187], [3.666, 5.709, 14.586], [9.22, 5.563, 16.748], [2.097, 3.814, 23.93], [7.348, 1.409, 21.918], [5.638, 9.478, 18.724], [3.852, 6.664, 21.924], [0.336, 1.412, 21.923], [0.332, 2.987, 17.974], [5.596, 5.253, 22.406], [0.341, 9.384, 22.124], [7.346, 6.662, 21.927], [8.028, 6.74, 14.537], [3.842, 9.384, 22.117], [9.092, 3.813, 23.938], [9.107, 4.328, 18.609], [2.129, 4.267, 18.587], [3.845, 7.915, 23.51], [1.701, 9.51, 17.256], [0.343, 7.917, 23.517], [9.094, 5.254, 22.414], [0.679, 9.693, 15.622], [5.595, 1.37, 23.87], [7.344, 7.914, 23.514], [3.842, 1.409, 21.918], [9.084, 0.245, 20.223], [7.346, 9.381, 22.119], [5.595, 6.62, 23.883], [9.011, 9.405, 18.332], [0.342, 2.666, 23.508], [5.581, 2.749, 19.92], [5.595, 10.497, 22.401], [0.346, 6.664, 21.932], [9.092, 9.065, 23.942], [2.092, 0.001, 22.406], [5.591, 3.812, 23.93], [7.36, 6.94, 19.908], [5.608, 8.09, 20.222], [9.124, 8.07, 19.883], [9.054, 5.509, 20.305], [2.092, 1.374, 23.874], [9.092, 0.001, 22.407], [7.397, 1.688, 19.76], [2.097, 5.254, 22.408], [9.495, 1.882, 15.645], [9.09, 1.371, 23.881], [3.875, 3.081, 18.128], [5.572, 5.501, 20.173], [9.2, 2.76, 19.963], [0.622, 6.381, 16.517], [4.221, 6.811, 16.28], [7.425, 5.627, 18.42], [4.226, 10.187, 15.308], [6.758, 5.474, 12.771], [6.227, 2.366, 15.773], [3.137, 4.212, 13.417], [0.692, 3.642, 13.883], [0.2, 0.092, 18.23], [2.319, 7.646, 16.478], [8.774, 8.562, 16.372], [5.79, 5.58, 16.63], [0.832, 2.674, 15.898], [2.057, 2.792, 19.932], [4.995, 9.311, 12.964], [9.852, 8.783, 14.4], [8.046, 4.054, 14.567], [0.966, 8.967, 12.97], [7.563, 6.774, 16.498], [0.464, 5.551, 18.558], [4.16, 1.537, 16.252], [7.729, 1.961, 14.552], [4.4, 8.052, 17.987]]}, "structure_after_r2SCAN": {"cell_angstrom": [10.5, 10.5, 29.0], "elements": "O Si O Si O O Si Si O Si O Si O O O O Si O O O O Si Si O O O Si O O O O O Si O O O O Si O O O O Si O O Si Si Si O O O Si O O Si O O O O O O Si Si O O O O O Si Si Si Si O O O O O Hf O Hf O Hf O O O O Hf O O O Hf O O O Hf Hf O O O O O Hf O O O Hf O O O O O Hf Hf Hf Hf Hf Hf O O Hf O O O O Hf Hf O Hf O O Hf O Hf O O O O Hf Hf Hf O O O O O Zr Zr O O O O Po O O O O O Zr O O Po O O Zr O Po Po O", "tags": "110001111000001110101000011001101010100010010100000011001001111111111100121211121111221212211211111221221222122112122122212212122222111122121211111111111111111111111111", "positions_angstrom": [[3.181, 3.131, 14.612], [6.82, 1.118, 10.426], [5.775, 4.204, 5.319], [0.482, 7.724, 5.962], [7.397, 4.171, 7.329], [2.559, 4.178, 9.843], [4.399, 10.274, 11.668], [5.818, 9.866, 14.404], [5.419, 0.985, 11.217], [7.151, 4.893, 5.882], [1.87, 5.605, 8.198], [2.647, 4.184, 8.208], [4.549, 8.046, 6.22], [10.038, 4.964, 7.194], [6.846, 2.37, 9.387], [6.558, 5.079, 10.244], [6.306, 6.581, 9.621], [0.224, 9.252, 5.418], [7.561, 7.633, 9.466], [6.677, 8.81, 7.333], [7.887, 3.668, 18.206], [1.114, 0.074, 5.871], [10.056, 5.0, 5.563], [2.691, 8.866, 8.124], [0.391, 0.531, 7.239], [1.344, 5.139, 11.852], [1.719, 5.581, 10.322], [0.072, 7.45, 7.538], [1.223, 1.496, 5.09], [0.126, 5.807, 9.797], [0.202, 0.686, 11.903], [8.544, 4.627, 5.058], [2.717, 8.598, 9.752], [0.797, 4.043, 5.082], [2.935, 0.426, 11.999], [3.434, 2.932, 5.374], [6.934, 10.217, 9.618], [5.918, 7.465, 6.851], [4.088, 4.281, 7.473], [10.306, 6.548, 5.08], [6.004, 8.514, 15.318], [8.363, 1.619, 7.424], [0.286, 5.98, 8.218], [10.084, 3.139, 11.471], [2.669, 10.062, 5.924], [8.105, 5.543, 13.668], [9.507, 0.617, 8.046], [7.537, 9.067, 8.679], [5.611, 6.534, 8.144], [2.092, 7.518, 5.91], [8.942, 9.605, 8.151], [4.738, 3.371, 6.276], [8.127, 1.327, 11.401], [9.886, 1.297, 9.477], [7.131, 2.637, 7.814], [1.788, 3.089, 7.336], [9.335, 5.35, 12.619], [5.706, 2.26, 7.047], [6.842, 6.506, 5.914], [7.853, 0.68, 18.241], [4.069, 9.244, 10.419], [9.702, 1.63, 11.043], [5.707, 5.511, 11.635], [5.375, 6.98, 10.924], [4.389, 4.697, 12.108], [2.499, 7.031, 10.248], [4.149, 6.194, 18.136], [1.482, 9.499, 10.304], [1.49, 10.184, 11.787], [0.059, 4.314, 12.507], [1.808, 2.898, 5.698], [3.081, 8.616, 6.558], [2.642, 0.897, 20.17], [2.602, 9.633, 23.848], [2.022, 4.962, 16.253], [6.102, 9.631, 23.844], [2.557, 8.623, 19.544], [0.902, 7.532, 19.758], [7.202, 10.652, 14.221], [4.353, 3.233, 23.41], [7.581, 8.619, 18.066], [4.318, 2.172, 19.717], [2.482, 1.475, 16.544], [2.667, 6.092, 20.198], [4.355, 4.703, 22.019], [7.855, 4.702, 22.028], [6.175, 4.824, 18.462], [2.611, 7.19, 23.793], [0.659, 8.44, 17.766], [0.852, 4.706, 22.032], [7.852, 3.229, 23.415], [0.457, 7.256, 14.586], [6.067, 0.806, 20.192], [9.602, 7.189, 23.8], [4.252, 7.559, 19.697], [0.878, 1.937, 19.659], [4.706, 0.978, 18.018], [4.324, 6.075, 14.737], [9.637, 5.903, 16.646], [2.606, 4.382, 23.84], [7.857, 1.977, 21.829], [6.118, 10.026, 18.604], [4.361, 7.231, 21.834], [0.845, 1.98, 21.834], [0.834, 3.402, 17.895], [6.105, 5.82, 22.316], [0.85, 9.951, 22.034], [7.856, 7.229, 21.838], [8.222, 6.951, 14.438], [4.351, 9.951, 22.028], [9.601, 4.38, 23.848], [9.596, 4.808, 18.564], [2.634, 4.768, 18.489], [4.354, 8.482, 23.421], [2.13, 9.832, 17.149], [0.852, 8.485, 23.428], [9.603, 5.821, 22.324], [1.082, 10.021, 15.5], [6.104, 1.937, 23.78], [7.853, 8.481, 23.424], [4.352, 1.976, 21.828], [9.599, 0.788, 20.143], [7.855, 9.949, 22.03], [6.104, 7.187, 23.794], [9.47, 9.867, 18.186], [0.851, 3.233, 23.418], [6.08, 3.3, 19.881], [6.104, 11.065, 22.311], [0.855, 7.232, 21.842], [9.601, 9.632, 23.852], [2.601, 0.568, 22.317], [6.1, 4.379, 23.841], [7.789, 7.483, 19.822], [6.044, 8.638, 20.098], [9.568, 8.599, 19.763], [9.611, 6.062, 20.213], [2.601, 1.941, 23.785], [9.601, 0.569, 22.318], [7.914, 2.182, 19.684], [2.606, 5.822, 22.318], [9.854, 2.029, 15.807], [9.599, 1.938, 23.791], [4.381, 3.644, 18.007], [6.056, 6.064, 20.091], [9.713, 3.272, 19.895], [1.007, 6.747, 16.405], [4.66, 7.311, 16.285], [7.944, 6.114, 18.391], [4.645, 10.693, 15.238], [6.714, 5.578, 12.852], [6.754, 2.286, 16.041], [3.067, 4.95, 13.724], [0.612, 3.771, 13.922], [0.702, 0.456, 18.182], [2.707, 7.991, 16.315], [9.16, 8.948, 16.232], [6.248, 6.081, 16.672], [1.169, 2.943, 15.86], [2.565, 3.34, 19.841], [5.092, 9.551, 12.946], [10.238, 9.089, 14.324], [8.069, 4.285, 14.674], [1.288, 9.058, 12.886], [8.006, 7.16, 16.424], [0.947, 5.982, 18.435], [4.548, 2.028, 16.139], [8.141, 2.17, 14.676], [4.669, 8.757, 17.909]]}, "run_times": ["melt and quench of 2 cells with the learned potential PET-MAD, 64 runs (168 atoms): 2,238 to 5,325 s each on 4 vCPUs (AMD EPYC, Intel Xeon).", "r²SCAN relaxation, 127 runs (168 atoms): 553 to 5,381 s each on 16 vCPUs (AMD EPYC, Intel Xeon).", "HSE06 single point, 4 runs (168 atoms): 785 to 1,457 s each on 16 vCPUs (AMD EPYC, Intel Xeon)."]}